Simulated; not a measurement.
{"formula": "BaNd2Mn2O7", "space_group": "I4/mmm", "property": "shifts of the vibrations at Γ with pressure", "method": {"name": "harmonic modes at Γ, from force constants by displacements in r²SCAN+U, in cells with 2% less and more volume, with the shape and atoms relaxed, in the same magnetic order", "program": "Our DFT code, with our own scripts for the modes and their slopes", "known_error": "In our only test on a metal, Sb, the slope was nearly twice the measured one, while in 14 insulators without moments, half of 62 measured slopes, all under 10 cm⁻¹ per GPa, were met within 0.4."}, "notes": ["A Grüneisen parameter is −d ln ν/d ln V, and a slope is that times the frequency over the bulk modulus, both at zero pressure and 0 K.", "In our tests, two codes' Grüneisen parameters differed by up to 0.15 for lines above 170 cm⁻¹, and mostly by up to 0.4 for those from 90 to 150, and none under 90 was compared. For a line near 90 cm⁻¹ that pressure softens fast, they were −5.9 and −4.4.", "In our tests on 20 non-magnetic metals in r²SCAN, 1.5 times the k-points along each axis changed the highest line's Grüneisen parameter by 3% or less in 18, and by 10 and 14% in the other two.", "The k-points can move a metal's low modes far: in our tests a denser mesh raised one by half in one metal, and made a large imaginary one real in another.", "Wavevectors q are in the reciprocal axes of the conventional cell.", "Our tests of these vibrations against measurement had no crystal with a partly filled 4f shell in the core.", "The remaining notes are on the crystal's structure and ground state.", "Nd is calculated as trivalent, with its 4f electrons held in the core, so their moment and levels are left out. Its PAW file is pslibrary's, regenerated with an added f projector that was set by agreement with VASP.", "r²SCAN+U can choose the wrong magnetic order, or give one to a crystal that really has none."], "caution": "Some of these results are doubtful; see the notes after them.", "structure": {"cell": {"a": 3.91, "c": 20.527}, "sites": [["Ba", "2a", 0, 0, 0], ["Nd", "4e", 0, 0, 0.1819], ["Mn", "4e", 0, 0, 0.4005], ["O", "2b", 0, 0, 0.5], ["O", "4e", 0, 0, 0.2942], ["O", "8g", 0, 0.5, 0.1077]], "relaxed_in": "r²SCAN+U (U = 1.7 eV on Mn)", "starting_structure": "a calculated one from the Materials Project"}, "values": {"highest_mode_slope_cm-1_per_GPa": 8.0, "highest_mode_gruneisen_parameter": 2.1, "least_gruneisen_parameter_of_modes_from_50_cm-1": 0.78, "modes": [{"frequency_cm-1": 63, "symmetry": "Eg", "allowed_in": "Raman", "gruneisen_parameter": 5.6, "slope_cm-1_per_GPa": 2.2, "kinetic_energy_and_motion": "Nd 87%"}, {"frequency_cm-1": 80, "symmetry": "Eu", "allowed_in": "infrared", "gruneisen_parameter": 5.3, "slope_cm-1_per_GPa": 2.7, "kinetic_energy_and_motion": "Nd 42%, Ba 39%, O 19%"}, {"frequency_cm-1": 83, "symmetry": "A2u", "allowed_in": "infrared", "gruneisen_parameter": 15.8, "slope_cm-1_per_GPa": 8.3, "kinetic_energy_and_motion": "O 49%, Nd 23%, Ba 22%; stretches Mn–O"}, {"frequency_cm-1": 115, "symmetry": "Eu", "allowed_in": "infrared", "gruneisen_parameter": 3.8, "slope_cm-1_per_GPa": 2.8, "kinetic_energy_and_motion": "O 58%, Ba 36%"}, {"frequency_cm-1": 153, "symmetry": "A2u", "allowed_in": "infrared", "gruneisen_parameter": 2.6, "slope_cm-1_per_GPa": 2.5, "kinetic_energy_and_motion": "Ba 56%, O 23%, Mn 21%"}, {"frequency_cm-1": 162, "symmetry": "Eg", "allowed_in": "Raman", "gruneisen_parameter": 1.8, "slope_cm-1_per_GPa": 1.8, "kinetic_energy_and_motion": "O 56%, Mn 42%"}, {"frequency_cm-1": 184, "symmetry": "A1g", "allowed_in": "Raman", "gruneisen_parameter": 1.66, "slope_cm-1_per_GPa": 1.9, "kinetic_energy_and_motion": "Nd 69%, Mn 16%"}, {"frequency_cm-1": 218, "symmetry": "Eu", "allowed_in": "infrared", "gruneisen_parameter": 1.35, "slope_cm-1_per_GPa": 1.9, "kinetic_energy_and_motion": "O 46%, Mn 39%"}, {"frequency_cm-1": 236, "symmetry": "A1g", "allowed_in": "Raman", "gruneisen_parameter": 2.06, "slope_cm-1_per_GPa": 3.1, "kinetic_energy_and_motion": "Mn 66%, Nd 27%"}, {"frequency_cm-1": 261, "symmetry": "A2u", "allowed_in": "infrared", "gruneisen_parameter": 4.4, "slope_cm-1_per_GPa": 7.3, "kinetic_energy_and_motion": "O 42%, Mn 33%, Nd 24%; stretches Mn–O"}, {"frequency_cm-1": 269, "symmetry": "Eg", "allowed_in": "Raman", "gruneisen_parameter": 0.78, "slope_cm-1_per_GPa": 1.3, "kinetic_energy_and_motion": "O 66%, Mn 24%"}, {"frequency_cm-1": 307, "symmetry": "Eu", "allowed_in": "infrared", "gruneisen_parameter": 1.28, "slope_cm-1_per_GPa": 2.5, "kinetic_energy_and_motion": "O 94%"}, {"frequency_cm-1": 314, "symmetry": "B2u", "allowed_in": "neither Raman nor infrared", "gruneisen_parameter": 1.06, "slope_cm-1_per_GPa": 2.1, "kinetic_energy_and_motion": "O 100%"}, {"frequency_cm-1": 321, "symmetry": "B1g", "allowed_in": "Raman", "gruneisen_parameter": 1.1, "slope_cm-1_per_GPa": 2.2, "kinetic_energy_and_motion": "O 100%"}, {"frequency_cm-1": 333, "symmetry": "A2u", "allowed_in": "infrared", "gruneisen_parameter": 1.9, "slope_cm-1_per_GPa": 4.0, "kinetic_energy_and_motion": "O 70%, Mn 22%; stretches Mn–O"}, {"frequency_cm-1": 382, "symmetry": "Eu", "allowed_in": "infrared", "gruneisen_parameter": 1.07, "slope_cm-1_per_GPa": 2.6, "kinetic_energy_and_motion": "O 78%, Mn 22%"}, {"frequency_cm-1": 382, "symmetry": "Eg", "allowed_in": "Raman", "gruneisen_parameter": 1.14, "slope_cm-1_per_GPa": 2.8, "kinetic_energy_and_motion": "O 81%, Mn 18%"}, {"frequency_cm-1": 474, "symmetry": "A1g", "allowed_in": "Raman", "gruneisen_parameter": 1.25, "slope_cm-1_per_GPa": 3.8, "kinetic_energy_and_motion": "O 93%"}, {"frequency_cm-1": 489, "symmetry": "A1g", "allowed_in": "Raman", "gruneisen_parameter": 1.12, "slope_cm-1_per_GPa": 3.5, "kinetic_energy_and_motion": "O 85%; stretches Mn–O"}, {"frequency_cm-1": 507, "symmetry": "A2u", "allowed_in": "infrared", "gruneisen_parameter": 1.33, "slope_cm-1_per_GPa": 4.3, "kinetic_energy_and_motion": "O 98%; stretches Mn–O"}, {"frequency_cm-1": 598, "symmetry": "Eg", "allowed_in": "Raman", "gruneisen_parameter": 2.1, "slope_cm-1_per_GPa": 8.0, "kinetic_energy_and_motion": "O 89%; stretches Mn–O"}, {"frequency_cm-1": 599, "symmetry": "Eu", "allowed_in": "infrared", "gruneisen_parameter": 2.1, "slope_cm-1_per_GPa": 8.0, "kinetic_energy_and_motion": "O 89%; stretches Mn–O"}], "bulk_modulus_GPa": 158, "percent_change_of_axes_for_1_percent_of_volume": {"a": 0.35, "c": 0.31}}, "ground_state": {"method": "r²SCAN+U", "program": "our DFT code", "energy_above_hull_meV_per_atom": 6, "magnetic_order_without_4f_moments": "ferromagnetic", "kind_of_order_is_decided_in_this_method": false}, "notes_on_the_results": {"notes": ["If it's really a metal, free electrons largely hide the infrared lines.", "Its harmonic spectrum, by frozen waves, has a mode of 102i cm⁻¹ at q = (1/2, 1/2, 0), so the crystal may distort at 0 K, and all of this is for the undistorted structure. r²SCAN can invent an imaginary mode in a magnetic metal: in our test it gave a stable ferromagnet (hcp Co) a large one, in two programs.", "The remaining notes are on the crystal's structure and ground state.", "The magnetic order is undecided, since the lowest states are too close to rank with confidence.", "The Mn ions lie on a symmetry axis and, by a rough count from the net moment, may have their d level partly filled, and no run started from a Jahn–Teller distortion that alternates from ion to ion. So r²SCAN+U could have missed a gap that needs such a distortion, or an order of the orbitals or charges.", "The crystal comes out as a metal with its U, which suits insulators: a U favours moments, and an order of charges or orbitals that would open a gap can be missed."]}, "run_times": {"this_property": ["Our DFT code, r²SCAN+U relaxation in a fixed cell, 7 runs (12 atoms, 675 k-points, spin-polarised): from 27 s (4 steps) to 39 s (5 steps) on 16 vCPUs (AMD EPYC), summing to 3.5 min.", "Our DFT code, r²SCAN+U finite-difference Γ-point phonons with their ground state, 3 runs (12 atoms, 675 k-points, spin-polarised): 16 to 19 min each on 16 vCPUs (Intel Xeon), summing to 52 min.", "Together these used 15 vCPU-hours."]}}